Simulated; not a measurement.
{"formula": "Sc6TeO12", "space_group": "R-3", "property": "point defect", "of": {"defect": "Sb on Te's site"}, "method": {"name": "HSE06 supercell at one k-point, with the atoms held where r²SCAN left them after a search in PBEsol, and corrected for its size", "program": "VASP 6.6.1, with our DFT code for the band gap and the permittivities, and pydefect 0.10.1 for the correction"}, "notes": ["Charges from +1 to −1 were calculated, in a supercell of 114 atoms whose images lie 11.1 Å apart. There, at one mean-value k-point, away from Γ, VASP relaxed ten defect structures with PBEsol, and then, with r²SCAN, the best at each charge that the defect held. A relaxation stops, often at its first step in the second functional, once it is predicted to gain under 4 meV more in the first or 8 meV in the second, and that gain is counted. One that runs out of steps may have up to 50 meV left. The size correction (after Kumagai and Oba) uses a static permittivity of 17.1 to 18.2 by axis.", "VASP then ran HSE06 on three of the defect's structures and on the perfect cell, with the atoms held. Those are the states that were stable in r²SCAN or might become so, and the hybrid hasn't tested any other charge. The valence-band top is the perfect cell's highest level, moved by r²SCAN's step from its k-point to the true top, and the gap of 5.4 eV is HSE06's by our DFT code. These values leave out spin–orbit coupling, which hardly changes the ground state's gap.", "This Sb has no valence electron left to give once the defect's charge is −1, so at +1 the further holes are on the host's atoms. Only the nearest neighbours are listed, so longer bonds may be left out.", "The remaining notes are on the crystal's structure and ground state.", "The gap in r²SCAN is typically 20 to 30% too narrow, by our tests."], "caution": "Some of these results are doubtful; see the notes after them.", "values": {"host_band_gap_eV": 5.4, "stable_charges": null, "transition_levels": [{"charges": "+1/0", "above_valence_band_eV": null, "below_conduction_band_eV": null}, {"charges": "0/-1", "above_valence_band_eV": null, "below_conduction_band_eV": null}]}, "structure": {"cell": {"a": 9.253, "c": 8.734}, "sites": [["Sc", "18f", 0.0342, 0.2491, 0.64], ["Te", "3a", 0, 0, 0], ["O", "18f", 0.0252, 0.2182, 0.3959], ["O", "18f", 0.0286, 0.1881, 0.8821]], "relaxed_in": "r²SCAN", "starting_structure": "a calculated one from the Materials Cloud three-dimensional crystals database, as copied in the data set Massive Atomic Diversity"}, "ground_state": {"method": "r²SCAN", "program": "our DFT code", "energy_above_hull_meV_per_atom": 0, "magnetic_order": "none"}, "notes_on_the_results": {"notes": ["The study in r²SCAN has these doubts. A hole traps itself beside it by 0.82 eV, and in the perfect crystal by 0.67 eV, so the defect hardly binds it, and the energy and levels at a charge of 0 aren't counted. The hybrid ran only on its structures, so a level beside a charge of 0 isn't settled here either.", "As the Fermi level rises through the gap, the defect's charge seems to go from +1 to 0, then −1. (+1/0) isn't settled, and came out 0.44 eV above the valence-band top and 4.96 eV below the conduction-band bottom. (0/−1) isn't settled, and came out 0.57 eV above the valence-band top and 4.83 eV below the conduction-band bottom.", "Counting from the valence-band top, the study from r²SCAN's energies, in the same gap, has (0/−1) at 0.82 eV. That study's energy at a charge of 0 isn't plain r²SCAN's, whose self-interaction tends to spread a carrier. The trapped hole's energy is taken from its orbital, as calculated in the same structure without that carrier. Not all of that study's levels are settled.", "At a charge of −1, it has 6 O at 1.98 Å, where Te had 6 O at 1.92 Å. At a charge of 0, with one unpaired electron and 69% of the atoms' spin on one O, it has 6 O at 1.94 to 2.04 Å, where Te had 6 O at 1.92 Å. At a charge of +1, it has 6 O at 1.90 to 2.10 Å, where Te had 6 O at 1.92 Å, and lies 0.3 Å off the site, and one O atom has moved 1.1 Å off its site, and two O have formed a bond of 1.55 Å.", "At a charge of +1, HSE06 leaves a force of 0.8 eV/Å, net of any in the perfect cell, on an atom, so that state might gain up to some tenths of an eV by relaxing. With self-interaction taken out, the study in r²SCAN traps a hole 0.82 eV from the valence-band top, at a charge of 0. Methods can differ by half an eV or more on such a carrier, even on one structure.", "No starting structure put a second hole into the first one's distortion, so a state with two may lie lower than any here, which would deepen its level or add one.", "HSE06 often makes so wide a gap too narrow, by a few tenths of an eV or, in the widest, by over 2 eV, so levels may lie further from one edge or both than is given, and one just inside the true gap may be missed."], "on_the_method": {"known_error": "Only two deep acceptors' levels were checked, which were 0.06 and 0.13 eV deeper than measured."}}, "run_times": {"this_property": ["Our DFT code, HSE06 single point with band energies (19 atoms, 3×3×3 k-mesh, bands at 5 k-points): 76 s on 16 vCPUs (AMD EPYC).", "Our DFT code, r²SCAN single point with band energies (19 atoms, 100 k-points, bands at 4 k-points): 11 s on 4 vCPUs (AMD EPYC).", "Our DFT code, r²SCAN DFPT Γ-point phonons, permittivity and Born charges with their ground state (19 atoms, 54 k-points, further k-points of its own for the field's response): 33 s on 16 vCPUs (AMD EPYC).", "pydefect, finite-size charge corrections, 15 runs: 2 to 4 s each on 4 vCPUs, summing to 43 s.", "Its runs, timed or not, include those on the perfect crystal, and the semilocal search for the defect's structures."]}}